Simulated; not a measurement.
{"formula": "EuMgRuH6", "space_group": "F-43m", "property": "Mössbauer parameters", "of": {"nucleus": "99Ru"}, "method": {"name": "r²SCAN", "program": "dft", "known_error": "In our tests its isomer shifts missed 11 measured ones by 0.06 mm/s on average, of a range of 1.9."}, "notes": ["The parameters are for atoms at rest. Velocities are for the γ ray of 89.4 keV.", "The hyperfine field rests on the calculated magnetic order, leaves out its orbital and dipolar parts, which can be as large, and isn't given as a value. In our tests on two oxides, with parallel spins, it was 0.9 and 2.9 times the measured one.", "The isomer shift is against Ru metal, from the density at the nucleus by a straight line that is fitted to the measured shifts of 11 sites. Four of those are complex ions, which we calculated in salts of our own choice.", "The remaining notes are on the crystal's structure and ground state.", "r²SCAN can make the volume of a compound of divalent Eu 5% too small.", "r²SCAN puts europium's filled 4f states too high, so the real gap may be much wider than r²SCAN's.", "r²SCAN can choose the wrong magnetic order, or give one to a crystal that really has none."], "structure": {"cell": {"a": 7.071}, "sites": [["Eu", "4a", 0, 0, 0], ["Mg", "4b", 0.5, 0.5, 0.5], ["Ru", "4c", 0.25, 0.25, 0.25], ["H", "24g", 0.0093, 0.25, 0.25]], "relaxed_in": "r²SCAN", "starting_structure": "a calculated one, made by putting other elements into a structure from the Materials Project or the Crystallography Open Database and relaxing it with the learned potential PET-OMat"}, "values": {"sites": {"Ru": {"isomer_shift_mm_per_s": -0.15, "quadrupole_coupling_mm_per_s": 0, "contact_hyperfine_field_T": null}}}, "ground_state": {"method": "r²SCAN", "program": "dft", "energy_above_hull_meV_per_atom": 39, "magnetic_order": "ferromagnetic"}, "notes_on_the_results": {"notes": ["At Ru the calculation gives a contact hyperfine field of −2.2 T, counted as positive along the crystal's net spin moment.", "By Löwdin's projections, Ru's d orbitals hold 7.61 electrons. These counts move charge from anions to cations, so they compare only between sites with like neighbours, and to about 0.03 electron."]}, "run_times": {"this_property": ["r²SCAN single point with electric field gradients (9 atoms, 8×8×8 k-mesh, spin-polarised): 25 s on 4 vCPUs (Intel Xeon).", "r²SCAN single point (9 atoms, 8×8×8 k-mesh, spin-polarised): 38 s on 4 vCPUs (Intel Xeon).", "Together these used 4.2 vCPU-minutes."]}}